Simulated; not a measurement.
{"formula": "Ba6Au3IBr2", "space_group": "C2/m", "property": "orbital make-up of the electronic states", "method": {"name": "r²SCAN+rVV10, with Löwdin's projections of the states", "program": "our DFT code", "known_error": "In our tests on 61 crystals, our DFT code and VASP agreed within 0.05 eV on a centre and 1 point on a share nine times in ten, but another choice of orbitals often changes a share by 10 to 60% of itself, and typically moves a centre by 0.1 eV, or by 0.3 for an early metal's d and 0.7 for a metal's p."}, "notes": ["Our DFT code projects the states on free atoms' orbitals, made orthogonal by Löwdin's method, and our own script averages over energy, so counts and shares are approximate.", "A shell's centre is the mean energy of the middle 80% of its filled states, over all its element's atoms, and its marks are the means around their 10% and 90% points. Its count includes its share of the bonds, so a formally empty shell has one too.", "Energies are from the Fermi level, and states are counted down to −12 eV, or −17 for Ba 5p, I 5p and Br 4p. A shell may have gaps between its marks, so its centre is a mean and needn't be a level. Weight in a distant band can pull a mark far out, and the centre too.", "Densities of states are of both spins, and are converged to about 5%, except beside narrow peaks and in dips. Those at the Fermi level are averaged over about 0.1 eV, so beside a steep edge they take in its tail.", "The rest of the states lies in shells that aren't named, such as most elements' outer s, or in no orbital, as between the atoms. Most metals' empty p shells aren't projected on, so their neighbours' counts and shares take in part of that weight.", "The empty d shell of Ba is projected on for the shares, and not for the counts.", "The d shell of Ba is wide enough to take in part of the neighbours' states, so its weight at the Fermi level can be too high.", "These states are calculated without spin–orbit coupling, which would split Au 5d, Ba 5p, Br 4p and I 5p.", "The remaining notes are on the crystal's structure and ground state.", "The ground state's two gaps alone don't show whether spin–orbit coupling has inverted the bands."], "values": {"filled_shells": {"Ba 5p": {"electrons_per_atom": 6.0, "centre_eV": -14.59, "lower_mark_eV": -14.8, "upper_mark_eV": -14.4}, "Au 5d": {"electrons_per_atom": 9.8, "centre_eV": -4.91, "lower_mark_eV": -5.1, "upper_mark_eV": -4.8}, "I 5p": {"electrons_per_atom": 5.7, "centre_eV": -5.11, "lower_mark_eV": -5.6, "upper_mark_eV": -4.5}, "Br 4p": {"electrons_per_atom": 5.8, "centre_eV": -5.5, "lower_mark_eV": -5.8, "upper_mark_eV": -5.0}}, "states_at_the_fermi_level_per_eV_per_atom": 0.23, "mean_states_per_eV_per_atom_in_ranges_from_the_fermi_level": {"−1.5 to 0 eV": 0.33, "−0.3 to 0 eV": 0.51, "0 to 0.3 eV": 0.61, "0 to 1.5 eV": 0.85}, "shares_at_the_fermi_level_percent": {"Ba 5d": 66, "Br 4p": 1, "Au 5d": 1, "I 5p": 1, "the rest": 31}, "states_at_the_fermi_level_per_eV_per_atom_of_its_element": {"Ba 5d": 0.31, "Au 5d": 0.008, "I 5p": 0.02, "Br 4p": 0.013}}, "structure": {"cell": {"a": 21.536, "b": 4.596, "c": 10.001, "beta": 109.88}, "sites": [["Ba", "4i", 0.1612, 0, 0.0959], ["Ba", "4i", 0.1755, 0, 0.5668], ["Ba", "4i", 0.4931, 0, 0.7731], ["Au", "2a", 0, 0, 0], ["Au", "4i", 0.334, 0, 0.6703], ["I", "2c", 0, 0, 0.5], ["Br", "4i", 0.3336, 0, 0.1686]], "relaxed_in": "r²SCAN+rVV10", "starting_structure": "a calculated one from the Alexandria database"}, "ground_state": {"method": "r²SCAN+rVV10", "program": "our DFT code", "energy_above_hull_meV_per_atom": 15, "magnetic_order": "none"}, "notes_on_the_results": {"notes": ["Within 1.5 eV of the Fermi level the density of states, per eV and atom and averaged over about 0.1 eV, is highest (1.29) at +1.45 eV. Unaveraged, it is under 0.002, as in a gap or a very light band, from about −3.67 to −1.32 eV."]}, "run_times": {"this_property": ["Our DFT code, r²SCAN+rVV10 single point with density of states, 2 runs (12 atoms, 256 k-points, 1,575-point k-mesh for the density of states): 2.9 min each on 16 vCPUs (Intel Xeon).", "Of these, the runs added for the analysis of the shells (methods run: r²SCAN+rVV10) used 46 vCPU-minutes.", "Of these, the runs added for the analysis of the Fermi level (methods run: r²SCAN+rVV10) used 46 vCPU-minutes.", "A calculation may also rest on runs that weren't added for it."]}}